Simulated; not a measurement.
{"formula": "CdGeAs2", "space_group": "I-42d", "property": "the band gap in LAK, TASK, mTASK or HLE17, semilocal stand-ins for a hybrid", "method": {"name": "a meta-GGA made for gaps, starting from the crystal as relaxed in r²SCAN+rVV10", "program": "VASP 6.6.1", "settings": {"functional": "TASK"}, "run_in": "TASK", "in_general": "Each meta-GGA is self-consistent on the ground state's structure and magnetic order, without spin–orbit coupling. In our tests against measured gaps, mean errors for s–p semiconductors and wide-gap insulators were: TASK +0.1 and −0.5 eV, mTASK +0.4 and +0.5, LAK −0.2 and −2.4, HLE17 −0.3 and −1.7, and r²SCAN −0.6 and −2.5. All were low for oxides with empty d shells, and TASK averaged −0.7 in oxides and fluorides. VASP gives the levels, and our own scripts find the band edges. Any check in GPAW calls Libxc through a wrapper of our own for LAK and HLE17, and makes some of its PAW files afresh."}, "structure": {"cell": {"a": 5.956, "c": 11.243}, "sites": [["Cd", "4a", 0, 0, 0], ["Ge", "4b", 0, 0, 0.5], ["As", "8d", 0.2784, 0.25, 0.125]], "relaxed_in": "r²SCAN+rVV10", "starting_structure": "a calculated one from the Materials Project"}, "values": {"band_gap_in_TASK_in_eV": 0.6, "excess_of_the_least_direct_gap_over_the_band_gap_in_TASK_in_eV": 0}, "notes_on_the_results": {"notes": ["Band gap in TASK, by VASP, on the structure that r²SCAN+rVV10 gave: 0.60 eV, direct, at Γ.", "Band gap in r²SCAN+rVV10 itself, by our DFT code in the ground state: 0.16 eV, direct, at Γ."]}, "run_times": {"this_calculation": ["VASP, TASK ground state and band-edge search (8 atoms, 5×5×5 k-mesh): 2.0 min on 16 vCPUs (AMD EPYC)."]}}